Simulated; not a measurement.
{"material": "amorphous Hf₅₈Zr₄₂ oxide", "family": "amorphous high-κ oxides", "design": {"base": "Hf", "second": "Zr", "second_percent": 42, "third": null, "third_percent": 0, "fourth": null, "fourth_percent": 0, "nitrogen": 0}, "nominal_atomic_percent": {"Hf": 19.33, "O": 66.67, "Zr": 14.0}, "method": "One cell of this glass, which learned potentials quenched from the melt and DFT then relaxed. One cell's values scatter about the glass's. Springs kept the hot anions from pairing. So fast a quench leaves more disorder than a real glass has, and the composition may really crystallise or unmix. VASP then calculated the cells in r²SCAN+rVV10 at one k-point, without spin. A cell counts as relaxed if no force is over 0.15 eV/Å. A learned potential proposes how the ions follow a strain or a field, and directions in which it slides are pinned. That can leave one cell's modulus a fifth too high. The moduli are Voigt's averages, an upper bound. Neighbours are counted within 1.32 times the cation's usual distance to its three nearest anions, and their means are over the cations. The mean bond length averages each kind of bond's median. The formation energy is from the elements' crystals and molecules, whose runs had their own cutoff and k-meshes, with no correction. The electrons' responses are plain r²SCAN's. The spectrum is of independent electrons on a finer mesh, with the empty bands raised by HSE06's shift. Tauc's line is fitted where α is 30,000 to 200,000 per cm, and no gap is given where it ends well below the cells' lowest transitions. The index is at 633 nm, from ε∞ in a finite field, with that spectrum's dispersion.", "check_against_measurements": {"summary": "Against measurements on dense films and bulk glasses of oxides and oxynitrides, this method's mean error, and its root-mean-square error in a change, were: density 1% low and 5% (45 cases); Young's modulus 18% low and 21% (29 cases); index 1% high and 3% (34 cases); dielectric constant κ 3% low and 37% (76 cases); Tauc gap 13% low and 23% (31 cases, and 1 with no value). Over amorphous materials of all sorts, they were 1% high and 2% for 50 bond lengths, and 1% high and 13% for 53 coordination numbers. No formation energy or thermal conductivity was compared.", "properties": {"density": {"bar": "met", "least_change_taken_as_resolved": "12%"}, "Young's modulus": {"bar": "missed, with an error in a change of 21% (23% among films), against a bar of 11% and 64% for predicting no change", "least_change_taken_as_resolved": "26%"}, "refractive index": {"bar": "missed, with an error in a change of 4.1% among films, against a bar of 3.5% and 19% for predicting no change", "least_change_taken_as_resolved": "7%"}, "dielectric constant κ": {"bar": "missed, with an error in a change of 37% (45% among films), against a bar of 15% and 90% for predicting no change", "least_change_taken_as_resolved": "57%"}, "Tauc gap": {"bar": "missed, with an error in a change of 23%, against a bar of 9% and 39% for predicting no change", "least_change_taken_as_resolved": "26%"}, "mean bond length": {"bar": "missed, with an error in a change of 2.7% among films, against a bar of 2% and 22% for predicting no change", "least_change_taken_as_resolved": "4%"}, "mean coordination number": {"bar": "missed, with an error in a change of 13% (15% among films), against a bar of 10% and 69% for predicting no change", "least_change_taken_as_resolved": "17%"}}}, "known_limit": "In the comparison with measurements, five of nine films with much La or Zr had a calculated κ of 1.6 to 1.8 times the measured one, though two of LaLuO₃ had a third too little. So a rise in κ that comes from adding either may not be real.", "atoms_in_the_cell": {"Hf": 19, "O": 66, "Zr": 14}, "density_g_per_cm3": 7.9, "youngs_modulus_gpa": 150.062, "mean_coordination": 6.606, "mean_bond_length_angstrom": 2.119, "formation_energy_ev_per_atom": -3.705, "static_dielectric_constant": 20.023, "refractive_index": 2.148, "tauc_gap_ev": 5.288, "bulk_modulus_gpa": 126.645, "shear_modulus_gpa": 57.604, "electronic_dielectric_constant": 4.471, "hse06_gap_between_levels_at_gamma_ev": 5.225, "failures": [], "structure_from_the_learned_potential": {"cubic_cell_side_angstrom": 10.645, "positions_angstrom": {"Hf": [[7.975, 8.32, 7.816], [9.489, 10.036, 5.179], [5.43, 2.883, 7.145], [7.672, 5.145, 8.748], [10.611, 10.425, 9.076], [7.736, 4.491, 5.086], [4.597, 3.409, 10.264], [2.365, 8.512, 4.707], [10.216, 1.511, 1.739], [0.216, 3.56, 9.671], [3.557, 6.289, 1.881], [4.85, 1.092, 1.783], [6.33, 7.029, 3.095], [2.317, 1.788, 7.807], [5.587, 0.003, 8.517], [7.432, 1.991, 10.514], [5.47, 10.205, 5.164], [10.321, 6.963, 9.914], [0.076, 6.692, 6.566]], "O": [[4.026, 5.63, 5.786], [4.655, 4.374, 8.425], [0.052, 10.515, 0.524], [6.73, 8.86, 1.667], [6.714, 6.75, 7.847], [6.621, 6.121, 5.054], [3.885, 6.873, 8.037], [5.987, 0.42, 10.602], [1.335, 5.075, 6.177], [10.551, 5.754, 2.571], [9.552, 5.318, 5.323], [3.575, 7.559, 3.428], [5.409, 6.809, 1.169], [3.111, 7.764, 0.494], [9.317, 8.788, 9.256], [5.944, 2.676, 1.159], [0.068, 3.361, 2.599], [4.364, 1.854, 8.789], [3.486, 10.365, 4.338], [3.851, 2.356, 3.084], [3.466, 1.998, 0.586], [6.359, 9.305, 7.06], [1.261, 8.593, 2.524], [6.847, 8.95, 9.626], [7.565, 0.26, 5.303], [1.24, 6.465, 8.421], [9.29, 6.479, 8.149], [3.881, 8.682, 6.174], [3.503, 3.169, 6.467], [0.272, 5.237, 0.112], [9.673, 0.969, 3.698], [8.131, 6.35, 2.723], [4.938, 0.815, 6.681], [0.962, 2.419, 0.406], [8.02, 3.635, 3.192], [8.817, 8.948, 3.674], [9.502, 10.623, 7.232], [0.836, 9.939, 4.705], [5.924, 8.373, 4.565], [6.981, 1.652, 8.21], [8.466, 5.817, 10.528], [9.119, 3.013, 0.506], [7.085, 4.152, 7.035], [8.167, 0.853, 1.644], [5.934, 0.641, 3.444], [1.099, 8.632, 9.844], [8.67, 2.603, 5.579], [1.36, 1.443, 6.196], [4.221, 9.361, 9.179], [2.004, 3.627, 8.707], [3.338, 4.564, 0.664], [5.051, 5.315, 3.126], [5.857, 3.167, 5.044], [1.414, 8.261, 6.656], [0.772, 7.039, 4.556], [6.653, 3.77, 9.8], [1.932, 3.095, 4.264], [9.233, 8.209, 6.222], [3.914, 9.983, 1.366], [1.958, 10.536, 8.476], [1.528, 0.955, 2.364], [0.18, 1.785, 8.504], [9.62, 8.038, 0.979], [9.174, 3.707, 8.5], [2.449, 5.0, 3.045], [8.72, 0.585, 9.756]], "Zr": [[7.723, 1.618, 3.773], [2.563, 8.37, 8.307], [8.222, 9.557, 0.488], [10.074, 7.67, 2.948], [1.978, 1.023, 4.371], [0.675, 4.732, 4.206], [5.272, 7.157, 6.323], [1.927, 9.515, 1.008], [2.231, 3.109, 1.9], [8.866, 1.937, 7.411], [5.121, 8.645, 0.324], [4.063, 4.025, 4.4], [9.068, 4.798, 1.654], [2.912, 5.132, 7.538]]}}, "structure_relaxed_by_dft": {"cubic_cell_side_angstrom": 10.636, "positions_angstrom": {"Hf": [[7.969, 8.314, 7.821], [9.475, 10.039, 5.175], [5.436, 2.878, 7.135], [7.654, 5.141, 8.74], [10.597, 10.419, 9.068], [7.731, 4.492, 5.067], [4.577, 3.402, 10.248], [2.37, 8.505, 4.707], [10.205, 1.512, 1.741], [0.223, 3.553, 9.667], [3.553, 6.284, 1.874], [4.833, 1.091, 1.779], [6.319, 7.032, 3.091], [2.326, 1.782, 7.805], [5.594, 0.006, 8.511], [7.423, 1.991, 10.502], [5.471, 10.2, 5.161], [10.323, 6.959, 9.902], [0.067, 6.688, 6.562]], "O": [[4.011, 5.629, 5.776], [4.663, 4.37, 8.405], [0.013, 10.498, 0.529], [6.736, 8.843, 1.665], [6.701, 6.743, 7.835], [6.601, 6.114, 5.046], [3.882, 6.863, 8.027], [5.971, 0.414, 10.6], [1.317, 5.061, 6.183], [10.542, 5.745, 2.567], [9.535, 5.332, 5.312], [3.578, 7.54, 3.433], [5.407, 6.804, 1.167], [3.116, 7.759, 0.484], [9.323, 8.776, 9.253], [5.921, 2.673, 1.149], [0.076, 3.357, 2.59], [4.359, 1.847, 8.78], [3.481, 10.353, 4.329], [3.844, 2.357, 3.078], [3.451, 1.987, 0.578], [6.36, 9.302, 7.049], [1.27, 8.573, 2.526], [6.86, 8.961, 9.611], [7.553, 0.266, 5.301], [1.227, 6.458, 8.424], [9.268, 6.482, 8.139], [3.884, 8.695, 6.174], [3.502, 3.158, 6.459], [0.261, 5.228, 0.122], [9.665, 0.979, 3.697], [8.123, 6.34, 2.728], [4.935, 0.819, 6.679], [0.961, 2.409, 0.41], [8.013, 3.629, 3.177], [8.81, 8.957, 3.658], [9.502, 10.624, 7.223], [0.825, 9.919, 4.693], [5.912, 8.373, 4.554], [6.975, 1.658, 8.206], [8.457, 5.812, 10.515], [9.116, 2.999, 0.491], [7.099, 4.143, 7.021], [8.152, 0.862, 1.644], [5.919, 0.641, 3.437], [1.097, 8.631, 9.842], [8.667, 2.604, 5.564], [1.359, 1.414, 6.203], [4.229, 9.353, 9.16], [2.028, 3.623, 8.726], [3.326, 4.56, 0.669], [5.044, 5.304, 3.112], [5.866, 3.16, 5.034], [1.422, 8.244, 6.648], [0.778, 7.024, 4.556], [6.639, 3.764, 9.786], [1.917, 3.082, 4.262], [9.228, 8.217, 6.217], [3.911, 9.965, 1.374], [1.963, 10.525, 8.478], [1.521, 0.927, 2.354], [0.19, 1.786, 8.506], [9.624, 8.016, 0.988], [9.173, 3.716, 8.495], [2.453, 4.99, 3.051], [8.705, 0.589, 9.734]], "Zr": [[7.701, 1.623, 3.762], [2.567, 8.367, 8.308], [8.246, 9.548, 0.506], [10.069, 7.655, 2.967], [1.968, 1.018, 4.366], [0.678, 4.73, 4.202], [5.267, 7.155, 6.318], [1.92, 9.516, 1.017], [2.225, 3.11, 1.9], [8.861, 1.954, 7.406], [5.125, 8.646, 0.318], [4.058, 4.018, 4.394], [9.062, 4.795, 1.644], [2.905, 5.125, 7.526]]}}, "run_times": ["melt and quench on the learned potential PET-MAD-S 1.6, 6 runs (99 to 102 atoms): 8,574 to 9,291 s each on 4 vCPUs (AMD EPYC).", "r²SCAN+rVV10 relaxation in VASP, 6 runs (99 to 102 atoms): 286 to 552 s each on 16 vCPUs (AMD EPYC, Intel Xeon).", "r²SCAN response to a field in VASP, 4 runs (99 to 102 atoms): 1,905 to 2,438 s each on 16 vCPUs (AMD EPYC).", "r²SCAN+rVV10 force constants in VASP, 4 runs (99 to 102 atoms): 473 to 1,172 s each on 16 vCPUs (AMD EPYC, Intel Xeon).", "r²SCAN+rVV10 elastic constants in VASP, 6 runs (99 to 102 atoms): 878 to 1,940 s each on 16 vCPUs (AMD EPYC, Intel Xeon).", "HSE06 levels in VASP, 4 runs (99 to 102 atoms): 222 to 443 s each on 16 vCPUs (AMD EPYC).", "r²SCAN optical spectrum in VASP, 4 runs (99 to 102 atoms): 551 to 805 s each on 16 vCPUs (AMD EPYC, Intel Xeon)."]}